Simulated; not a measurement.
{"formula": "CsRb3Bi2O5", "space_group": "Cm", "property": "effective masses", "method": {"name": "r²SCAN without spin–orbit coupling or phonons, as the bare bands' conductivity masses, averaged over each edge's carriers at 300 K", "program": "The DFT code and BoltzTraP2 26.3.1", "known_error": "We have no test on bands as narrow as its holes', whose masses depend strongly on the functional, and whose real carriers often hop as small polarons, while in our tests the electrons' masses of 12 semiconductors were 8% off HSE06's."}, "notes": ["A carrier's mass is the harmonic mean over directions.", "The distance to the next band is the least at one k-point, among the states within 0.1 eV of the edge.", "Spin–orbit coupling on its heavy atoms can change the masses markedly.", "Coordinates of k are in the reciprocal axes of the conventional cell.", "The remaining notes are on the crystal's structure and ground state.", "With spin–orbit coupling a gap in r²SCAN is usually too narrow, so it needn't be nearer the real one than the gap without."], "structure": {"cell": {"a": 10.367, "b": 6.792, "c": 8.094, "beta": 98.46}, "sites": [["Cs", "2a", 0, 0, 0], ["Rb", "2a", 0.3332, 0, 0.2796], ["Rb", "2a", 0.6706, 0, 0.6408], ["Rb", "2a", 0.6771, 0, 0.1512], ["Bi", "2a", 0.0343, 0, 0.4884], ["Bi", "2a", 0.3342, 0, 0.827], ["O", "2a", 0.2371, 0, 0.5799], ["O", "4b", 0.0456, 0.2285, 0.3306], ["O", "4b", 0.2411, 0.2283, 0.9192]], "relaxed_in": "r²SCAN", "starting_structure": "a calculated one from the Open Quantum Materials Database"}, "values": {"electron_mass_mₑ": 1.4, "electron_masses_by_direction_mₑ": {"at 7° from [101]": 0.83, "at 8° from [10−1]": 1.4, "along b": 3.9}, "electron_density_of_states_mass_mₑ": 3.5, "effective_density_of_conduction_states_at_300_K_per_cm3": 1.7e+20, "conduction_bottom_at": "near k = (0.42, 0.34, −0.51)", "distance_to_the_next_conduction_band_eV": 0.43, "hole_mass_mₑ": 12, "hole_masses_by_direction_mₑ": {"along c": 7.4, "along b": 11, "normal to the bc plane": 46}, "hole_density_of_states_mass_mₑ": 11, "effective_density_of_valence_states_at_300_K_per_cm3": 9.4e+20, "valence_top_at": "zone-boundary point k = (0.5, 0.5, −0.5)", "distance_to_the_next_valence_band_eV": 0.12}, "ground_state": {"method": "r²SCAN", "program": "dft", "energy_above_hull_meV_per_atom": 32, "magnetic_order": "none"}, "notes_on_the_results": {"notes": ["The remaining notes are on the crystal's structure and ground state.", "Without spin–orbit coupling, a wide gap in r²SCAN of an oxide of Bi is typically within about 10% of the measured edge of absorption."]}, "run_times": {"this_property": ["r²SCAN single point with band energies, 2 runs (11 atoms, 36 k-points): 10 s (bands at 1 k-point) and 30 s (bands at 57 k-points) on 4 vCPUs (Intel Xeon).", "r²SCAN single point with band energies, 4 runs (11 atoms, 36 k-points): from 15 s (bands at 320 k-points) to 29 s (bands at 253 k-points) on 16 vCPUs (Intel Xeon), summing to 90 s.", "BoltzTraP2, band interpolation and Boltzmann transport (11 atoms, 7 bands, 554 irreducible k-points): 6 s on 4 vCPUs (AMD EPYC).", "Together these used 27 vCPU-minutes."]}}